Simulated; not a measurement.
{"formula": "Cs2BaHgBr6", "space_group": "P2_1/c", "property": "relaxed structure and formation energy", "method": {"name": "r²SCAN+rVV10", "program": "dft"}, "notes": ["A learned potential took the relaxation's first steps, and DFT finished it. No distortion of lower symmetry was looked for, except any that an order of spins or orbitals brings, so the crystal may be unstable against one.", "The values with spin–orbit coupling rest on a further run, with no atom moved. All the others leave it out.", "The hull is built from a list of measured and predicted phases of these elements, in the same method. Most of those were relaxed by a learned potential and then loosely by DFT, which in a few left the potential's cell as it was.", "A label such as Br1 counts that element's sites, in the structure's order.", "The formation energy is relative to bcc Cs, bcc Ba, solid Hg and solid Br₂.", "Our list of phases has no other structure of this formula, so none was compared.", "The gap of a halide in r²SCAN+rVV10 is typically 25 to 35% too narrow, by our tests."], "structure": {"cell": {"a": 7.943, "b": 8.364, "c": 14.068, "beta": 123.64}, "sites": [["Cs", "4e", 0.2753, 0.0684, 0.7522], ["Ba", "2a", 0, 0, 0], ["Hg", "2d", 0.5, 0, 0.5], ["Br", "4e", 0.1957, 0.005, 0.2649], ["Br", "4e", 0.2425, 0.681, 0.0349], ["Br", "4e", 0.3589, 0.2121, 0.0368]], "relaxed_in": "r²SCAN+rVV10", "before_relaxation": {"source": "a calculated one from the Alexandria database", "space_group": "P2_1/c", "cell": {"a": 8.28, "b": 8.494, "c": 14.357, "beta": 124.53}, "sites": [["Cs", "4e", 0.2693, 0.0564, 0.7525], ["Ba", "2a", 0, 0, 0], ["Hg", "2d", 0.5, 0, 0.5], ["Br", "4e", 0.1891, 0.0144, 0.2658], ["Br", "4e", 0.2606, 0.6941, 0.0388], ["Br", "4e", 0.3496, 0.2212, 0.0413]]}}, "values": {"formation_energy_eV_per_atom": -1.714, "energy_above_hull_meV_per_atom": 61, "cohesive_energy_eV_per_atom": 3.06, "band_gap_eV": 2.79, "gap_is_direct": false, "least_direct_gap_eV": 3.01, "density_g_per_cm3": 4.62, "volume_Å3_per_atom": 38.9, "magnetic_order": "none", "formation_energy_with_spin_orbit_eV_per_atom": -1.709, "band_gap_with_spin_orbit_eV": 2.7, "least_direct_gap_with_spin_orbit_eV": 2.95, "dimensions_of_bonding": 3, "is_polar": false, "nearest_neighbours_Å": {"Hg–Br": 2.8, "Ba–Br": 3.14, "Cs–Br": 3.59}, "neighbours": {"Cs": "9 Br at 3.59 to 4.38 Å [1 more Br at 4.85 Å]", "Ba": "6 Br (2 at 3.14, 2 at 3.15 and 2 at 3.17 Å) [BaBr₆ octahedron]", "Hg": "6 Br (2 at 2.80 and 4 at 2.82 Å) [HgBr₆ octahedron]", "Br1": "1 Hg at 2.82 Å, 1 Ba at 3.14 Å and 3 Cs (1 at 3.65, 1 at 3.67 and 1 at 4.38 Å)", "Br2": "1 Hg at 2.80 Å, 1 Ba at 3.17 Å and 3 Cs (1 at 3.59, 1 at 3.91 and 1 at 3.96 Å)", "Br3": "1 Hg at 2.82 Å, 1 Ba at 3.15 Å and 3 Cs (1 at 3.63, 1 at 3.87 and 1 at 3.90 Å)"}, "lowest_mixture_of_other_formulas": [{"formula": "CsBa2Br5", "space_group": "P2_1/c", "share_of_atoms": 0.4, "formation_energy_eV_per_atom": -2.438, "structure_is_from": "the Materials Project"}, {"formula": "CsHgBr3", "space_group": "C2/c", "share_of_atoms": 0.312, "formation_energy_eV_per_atom": -1.186, "structure_is_from": "the Materials Project"}, {"formula": "Cs7Hg3Br13", "space_group": "I4/mcm", "share_of_atoms": 0.287, "formation_energy_eV_per_atom": -1.494, "structure_is_by_analogy": true}], "energy_above_that_mixture_meV_per_atom": 61}, "notes_on_the_results": {"notes": ["Through its 6 Br, Ba shares corners with 6 Hg. Through its 6 Br, Hg shares corners with 6 Ba. That count leaves out Cs.", "No moments survive from a start with parallel spins.", "The band gap is indirect, from the zone-boundary point k = (0, 0.5, 0.5) to the zone-boundary point k = (0.5, 0.5, −0.5). The least direct gap lies at the zone-boundary point k = (0.5, 0.5, −0.5). Here k is in the reciprocal axes of the conventional cell."], "on_the_method": {"known_error": "On compounds with a large volume per atom in our tests, it missed measured formation enthalpies by 0.06 eV per atom and volumes by 1.7% on average. Its competing phases and elements may have used any of our builds. Put on one zero, their energies agreed within 0.13 meV per atom in nine of ten, but about one magnetic run in fifty ended in another state."}}, "run_times": {"relaxation_and_ground_state": ["The learned potential PET-MAD, first guess at the structure, which DFT may not use (20 atoms): 7 s on 4 vCPUs (AMD EPYC).", "r²SCAN+rVV10 single point (20 atoms, 12 k-points, spin-polarised): 19 s on 16 vCPUs (Intel Xeon).", "r²SCAN+rVV10 single point (20 atoms, 8 k-points): 12 s on 4 vCPUs (Intel Xeon).", "r²SCAN+rVV10 relaxation, 2 runs (20 atoms): 22 s (12 k-points, 7 steps) and 27 s (60 k-points, 2 steps) on 16 vCPUs (Intel Xeon).", "r²SCAN+rVV10 single point with band energies, 3 runs (20 atoms, 18 k-points): from 19 s (bands at 56 k-points) to 35 s (bands at 59 k-points) on 16 vCPUs (Intel Xeon), summing to 82 s.", "r²SCAN+rVV10+SOC single point with band energies (20 atoms, 8 k-points, bands at 10 k-points): 22 s on 16 vCPUs (Intel Xeon).", "Together these used 47 vCPU-minutes."]}}